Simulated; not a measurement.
{"formula": "GeAs2Se4", "space_group": "R-3m", "property": "one free layer's structure and bands, and the energy to peel it off the crystal", "method": {"name": "r²SCAN+rVV10, with HSE06 for the gap that is marked so", "program": "dft", "known_error": "In our tests its exfoliation energies lay within the wide scatter of measurements for three crystals and 35% under the one measurement for a fourth, the gaps of 11 monolayers were on average a fifth narrower than tunnelling spectra give on a substrate (which itself narrows them), and the ionisation energies of three dichalcogenides were within 0.15 eV of the usual values on a substrate, so that with the narrow gaps their affinities came out 0.4 to 0.6 eV too large, while wide-gap BN's ionisation energy was 1.5 eV too small. Those tests were all without HSE06."}, "notes": ["The layer's values leave out spin–orbit coupling.", "The shortest contact between the crystal's layers is Se–Se.", "The layer was relaxed with about 14 Å of vacuum between its images, keeping its symmetry, and wasn't tested for distortions or unstable vibrations. Its cell is converged to about 0.3% by its stress, with any steps made between relaxations in fixed cells.", "The space group and the ground state are the bulk crystal's, as are the sizes of the errors in the later notes, though their warnings about the method hold for the layer too."], "caution": "Some of these results are doubtful; see the notes after them.", "values": {"exfoliation_energy_meV_per_Å2": 20.1, "exfoliation_energy_meV_per_atom": 36, "layer_band_gap_eV": 0.83, "layer_gap_is_direct": null, "layer_least_direct_gap_eV": 0.89, "layer_least_direct_gap_at": "a point 0.1 of the way from Γ to M", "layer_band_gap_hse06_eV": 1.0, "layer_ionisation_energy_eV": 5.3, "layer_electron_affinity_eV": 4.48, "layer_magnetic_order": "none", "layer_thickness_between_outermost_nuclei_Å": 9.69, "layer_strain_when_freed_percent": -0.3, "layer_spacing_in_the_crystal_Å": 12.57, "shortest_contact_between_layers_Å": 3.64}, "structure": {"free_layer": {"layer_group_in_its_standard_setting": "p-3m1", "cell": {"a": 3.809, "b": 3.809, "gamma": 120.0}, "columns": ["element", "x", "y", "height_Å"], "atoms": [["Ge", 0.0, 0.0, 0.0], ["As", 0.6667, 0.3333, -3.426], ["As", 0.3333, 0.6667, 3.426], ["Se", 0.0, 0.0, -4.845], ["Se", 0.3333, 0.6667, -1.657], ["Se", 0.6667, 0.3333, 1.657], ["Se", 0.0, 0.0, 4.845]], "relaxed_in": "r²SCAN+rVV10"}, "bulk_crystal": {"cell": {"a": 3.82, "c": 37.699}, "sites": [["Ge", "3a", 0, 0, 0], ["As", "6c", 0, 0, 0.4239], ["Se", "6c", 0, 0, 0.1282], ["Se", "6c", 0, 0, 0.2896]], "relaxed_in": "r²SCAN+rVV10", "starting_structure": "a calculated one, made by putting other elements into a structure from the Materials Project or the Crystallography Open Database and relaxing it with the learned potential PET-OMat"}}, "ground_state": {"method": "r²SCAN+rVV10", "program": "dft", "energy_above_hull_meV_per_atom": 73, "magnetic_order": "none"}, "notes_on_the_results": {"notes": ["The layer's gap comes out indirect, with its valence top at a point 0.1 of the way from Γ to K and its conduction bottom at Γ, but by under 0.1 eV, too little for the method to settle.", "In HSE06, by the DFT code, at the same positions and without spin–orbit coupling, the layer's gap is 1.00 eV, indirect by 0.12 eV. The crystal's gap in HSE06 is 0.83 eV.", "The remaining notes are on the crystal's structure and ground state.", "At its size, the gap in r²SCAN+rVV10 is typically 20 to 40% too narrow, by our tests, and can be under half the real one."]}, "run_times": {"this_property": ["r²SCAN+rVV10 single point, 6 runs (7 atoms): from 9 s to 21 s (both of those: 192 k-points) on 4 vCPUs, summing to 92 s.", "r²SCAN+rVV10 single point (7 atoms, 192 k-points): 6 s on 16 vCPUs (AMD EPYC).", "r²SCAN+rVV10 relaxation in a fixed cell, 3 runs (7 atoms, 64 k-points, cell with vacuum): from 19 s (3 steps) to 41 s (5 steps) on 4 vCPUs, summing to 96 s.", "r²SCAN+rVV10 single point with band energies, 5 runs (7 atoms, 64 k-points, cell with vacuum): from 13 s (bands at 61 k-points) to 51 s (bands at 41 k-points) on 4 vCPUs, summing to 2.6 min.", "r²SCAN+rVV10 single point with band energies (7 atoms, 64 k-points, bands at 71 k-points, cell with vacuum): 6 s on 16 vCPUs (AMD EPYC).", "HSE06 single point with band energies, 2 runs (7 atoms, 98 k-points): 1.7 min (bands at 7 k-points) and 2.9 min (bands at 8 k-points, cell with vacuum) on 16 vCPUs.", "Together these used 1.7 vCPU-hours."]}}